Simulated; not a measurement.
{"material": "amorphous SiO₂/largely crystalline HfO₂ with an oxide layer of 50% Nb and 50% Zr, at 10.9×10¹⁴ cations/cm²", "family": "thinner and thicker dipole layers between amorphous silica and largely crystalline hafnia", "design": {"dopant": "Zr", "codopant": "Nb", "share": 50, "cations": 12}, "added_cations_1e14_per_cm2": {"Nb": 5.44, "Zr": 5.44}, "method": "Learned potentials made this structure. NEP89 quenched the two films, and PET-MAD relaxed them, and then, with every mass set to 25 u, melted the middle of the stack at 5000 K, held it at 3200 K for 4.5 ps, cooled it to 1400 K in 9 ps and then to 100 K, and relaxed it. r²SCAN at 500 eV (PAW, Γ point, dipole correction) then relaxed it for up to 12 steps, towards 0.12 eV/Å. Atoms tagged 0 stayed where the potentials put them, and those tagged 2 moved as one body. The undoped stacks' and crystalline oxides' values were calculated beforehand in the DFT code, with the same PAW files. A threshold shift is the vacuum step of a blank, which is the same stack with a layer of HfO₂, less this stack's. The blank's layer has as many cations as this one. What HSE06 adds to the blank is taken from a blank with eight. No cell was tested for whether bonds still join the silica to the hafnia.", "check_against_measurements": "At this dose the method failed its check. With La, Al and Y, mean shifts from the blank were 0.37 V off, where predicting no shift gives 0.29, though the three came out in the measured order. From the stack with no layer, which wasn't the check's zero, they were 0.20 V off. The measured values were interpolated or scaled from other doses, and the other elements and quantities are unchecked at this one. No measured shift was compared for Nb. No measured shift was compared for Zr.", "limits": "There is no silicon channel, gate metal or fixed charge, and the layer was put at the interface by hand. The potentials have no explicit long-range electrostatics. PET-MAD's energies favour large dipoles more than r²SCAN's do, so it probably exaggerates differences between layers. The slab's free faces can set its gap. The melt's height is fixed by an assumed volume for each oxide, which the added thickness mostly repeats.", "note": "This is one small glass. Its step scatters from glass to glass by 0.6 to 1.2 V, depending on the layer, so only the mean of many is a prediction. A state's shares are as the DFT code divides it among the atoms, and another division would give other shares.", "zero_of_the_shifts": "The blank only adds HfO₂ to HfO₂, which should shift nothing, yet its vacuum step lies 0.41 ± 0.05 V from that of the stack with no layer, for an unknown cause. So the zero of these shifts is unsure by about that much, and those from the blank were mostly more negative than the measured ones. This layer's mean shift is negative from the blank and positive from the stack with no layer, so the calculation doesn't show which way it moves a threshold.", "threshold_shift_of_all_cells_V": {"mean": -0.252, "standard_error": 0.07, "cells": 127, "mean_from_the_stack_with_no_layer": 0.148}, "r2SCAN": {"vacuum_step_hafnia_less_silica_eV": -2.662, "slab_gap_eV": 2.81, "highest_filled_state_shares": {"O": 0.96, "Si": 0.03, "Hf": 0.0, "Nb": 0.0, "Zr": 0.01}, "lowest_empty_state_shares": {"O": 0.32, "Si": 0.0, "Hf": 0.03, "Nb": 0.61, "Zr": 0.03}, "threshold_shift_V": 1.55, "largest_force_left_eV_per_angstrom": 0.102, "dopants": {"Nb": {"effective_coordination_number": 4.65, "oxygen_bond_angstrom": 1.918, "share_of_its_oxygens_on_Si": 0.15, "share_of_its_oxygens_on_Hf": 0.41}, "Zr": {"effective_coordination_number": 5.22, "oxygen_bond_angstrom": 2.07, "share_of_its_oxygens_on_Si": 0.28, "share_of_its_oxygens_on_Hf": 0.38}}, "Si_O_Si_bridges": 43, "oxygens_on_one_Si": 10, "O_O_bonds": 0}, "structure_from_the_learned_potentials": {"cell_angstrom": [10.5, 10.5, 31.0], "elements": "O O O Si O Si Si Si O O O O O O Si O Si Si O O O O O O Si O Si O O Si Si Si O Si O O O Si Si O O O O O O O O Si O O O Si O Si O O O O O O Si O Si O Si O Si O Si O Si O O O O O O O Hf O O O O O O Hf Hf Hf O Hf O Hf O O Hf O O O O O O O O O O Hf O O Hf O O O O Hf O Hf Hf O O O O Hf O Hf O O Hf O O O Hf Hf O O Hf Hf Hf Hf O Hf Hf O O Hf O O Nb Zr O O O O O O O O Nb Nb O O O Zr O Nb O O O Nb O Zr Nb Zr O O O O O O Zr Zr O O O", "tags": "101000111111111001111000110001010101111100111011101011100000001001110000112112112122122211111222121211211222112211112222212112211111212222212221111111111111111111111111111111111111111", "positions_angstrom": [[4.53, 5.956, 13.933], [4.009, 0.845, 5.712], [6.051, 4.148, 11.919], [4.506, 9.771, 5.827], [3.148, 3.468, 6.179], [2.521, 4.906, 6.776], [3.661, 4.699, 9.606], [9.004, 2.992, 9.223], [3.938, 8.559, 13.827], [1.429, 7.732, 9.686], [5.95, 4.324, 18.739], [0.672, 0.286, 11.196], [2.258, 4.121, 10.185], [2.629, 6.742, 12.304], [4.248, 10.104, 13.442], [4.399, 2.02, 8.072], [7.486, 9.611, 6.018], [4.592, 1.049, 9.464], [0.246, 2.938, 16.389], [3.047, 0.793, 9.95], [1.119, 8.572, 12.088], [7.993, 0.663, 5.877], [10.472, 0.589, 6.262], [8.596, 8.468, 5.604], [6.098, 3.295, 10.583], [6.019, 7.219, 11.439], [9.773, 7.464, 6.16], [3.448, 8.718, 5.116], [9.188, 4.302, 8.289], [2.192, 0.844, 11.341], [3.411, 1.947, 6.774], [0.684, 6.853, 15.122], [0.634, 7.739, 5.27], [1.061, 3.496, 11.097], [2.069, 1.305, 7.433], [9.987, 4.589, 18.37], [3.712, 8.435, 10.652], [10.326, 9.459, 11.628], [2.235, 7.838, 11.136], [7.629, 3.095, 10.049], [2.666, 6.396, 6.068], [0.243, 10.16, 8.657], [9.634, 8.705, 10.337], [5.12, 4.029, 9.512], [0.441, 4.491, 12.213], [9.349, 5.873, 6.087], [5.556, 10.19, 9.463], [3.342, 7.063, 13.714], [2.276, 6.942, 14.931], [8.902, 1.745, 8.155], [5.37, 1.845, 10.644], [9.834, 4.478, 6.801], [3.953, 6.04, 10.395], [9.79, 5.178, 13.125], [10.326, 2.939, 10.181], [1.863, 9.152, 6.956], [10.144, 7.732, 7.737], [6.03, 9.548, 5.245], [9.42, 3.087, 5.996], [0.948, 4.583, 6.95], [9.185, 1.55, 6.555], [3.348, 5.159, 8.133], [4.9, 7.318, 10.307], [7.209, 9.273, 7.581], [2.166, 7.961, 5.842], [3.865, 0.661, 14.678], [0.124, 8.548, 9.06], [8.496, 5.531, 12.279], [1.078, 0.036, 7.317], [4.611, 9.432, 7.425], [5.838, 8.989, 8.379], [5.655, 7.423, 8.768], [3.278, 9.72, 19.96], [6.237, 6.421, 20.146], [1.675, 4.293, 25.832], [3.079, 3.883, 15.161], [7.948, 0.448, 18.411], [4.114, 0.784, 25.882], [9.508, 0.781, 19.782], [8.384, 4.211, 21.892], [1.71, 2.546, 23.875], [3.664, 5.992, 20.278], [1.674, 0.793, 25.828], [6.927, 7.787, 25.833], [8.413, 0.823, 21.624], [5.552, 4.287, 24.359], [0.304, 4.29, 24.356], [8.22, 6.036, 25.456], [0.577, 4.229, 22.131], [7.317, 2.51, 21.792], [2.172, 7.751, 18.248], [2.122, 5.988, 21.776], [5.905, 9.627, 20.276], [4.117, 4.286, 25.883], [5.551, 0.785, 24.36], [9.365, 0.789, 25.884], [3.154, 0.778, 22.01], [1.712, 9.538, 23.874], [5.138, 7.95, 18.447], [9.368, 4.288, 25.882], [0.175, 10.419, 18.027], [0.709, 9.538, 20.258], [9.683, 2.541, 24.066], [5.103, 5.79, 16.683], [8.378, 7.809, 22.105], [8.218, 9.536, 25.458], [9.688, 9.541, 24.069], [4.435, 2.536, 24.069], [7.274, 9.553, 21.806], [3.393, 2.534, 20.205], [6.962, 6.038, 23.873], [9.686, 6.038, 24.063], [0.535, 7.764, 22.162], [4.58, 4.191, 20.49], [5.819, 7.828, 22.202], [9.854, 4.187, 20.375], [8.217, 2.538, 25.459], [4.437, 9.535, 24.066], [6.963, 9.532, 23.875], [6.926, 4.29, 25.829], [1.676, 7.786, 25.826], [4.58, 0.862, 20.569], [1.713, 6.034, 23.87], [6.28, 9.616, 18.145], [8.703, 9.327, 20.243], [4.437, 6.036, 24.066], [0.301, 0.791, 24.359], [5.877, 0.759, 22.244], [0.656, 0.776, 22.289], [5.834, 4.38, 22.113], [1.947, 9.641, 21.832], [1.851, 2.473, 21.729], [9.368, 7.786, 25.879], [5.927, 2.435, 20.365], [0.304, 7.787, 24.354], [5.555, 7.785, 24.359], [2.968, 6.035, 25.455], [2.967, 2.537, 25.458], [4.117, 7.785, 25.883], [7.315, 6.042, 21.803], [2.968, 9.534, 25.457], [6.96, 2.536, 23.876], [6.924, 0.786, 25.829], [4.645, 7.784, 20.467], [3.099, 4.23, 21.992], [0.495, 5.568, 16.16], [1.927, 9.514, 18.483], [6.62, 5.873, 12.83], [3.075, 10.092, 17.205], [3.068, 7.869, 21.842], [8.041, 5.598, 16.918], [8.415, 2.662, 19.782], [6.532, 4.479, 14.541], [5.83, 10.227, 13.209], [0.829, 5.956, 20.231], [7.198, 7.489, 14.014], [9.184, 4.204, 16.34], [9.804, 7.786, 20.612], [5.205, 0.978, 18.468], [2.8, 2.01, 17.266], [7.6, 8.173, 17.672], [6.5, 6.319, 18.03], [10.394, 6.556, 13.771], [4.954, 4.55, 15.363], [8.389, 9.926, 15.533], [1.879, 2.336, 11.874], [0.128, 8.092, 15.998], [1.982, 3.508, 16.645], [10.048, 7.707, 18.678], [7.542, 9.336, 13.818], [4.323, 0.999, 16.424], [9.298, 9.169, 17.038], [0.428, 2.359, 20.202], [2.34, 4.734, 17.996], [9.156, 9.678, 12.686], [9.352, 4.286, 14.449], [5.291, 2.727, 16.437], [8.838, 6.108, 20.393], [0.846, 6.147, 18.153], [6.702, 2.5, 18.274], [3.148, 0.072, 12.377], [5.681, 10.187, 16.346], [8.042, 2.854, 16.829]]}, "structure_after_r2SCAN": {"cell_angstrom": [10.5, 10.5, 31.0], "elements": "O O O Si O Si Si Si O O O O O O Si O Si Si O O O O O O Si O Si O O Si Si Si O Si O O O Si Si O O O O O O O O Si O O O Si O Si O O O O O O Si O Si O Si O Si O Si O Si O O O O O O O Hf O O O O O O Hf Hf Hf O Hf O Hf O O Hf O O O O O O O O O O Hf O O Hf O O O O Hf O Hf Hf O O O O Hf O Hf O O Hf O O O Hf Hf O O Hf Hf Hf Hf O Hf Hf O O Hf O O Nb Zr O O O O O O O O Nb Nb O O O Zr O Nb O O O Nb O Zr Nb Zr O O O O O O Zr Zr O O O", "tags": "101000111111111001111000110001010101111100111011101011100000001001110000112112112122122211111222121211211222112211112222212112211111212222212221111111111111111111111111111111111111111", "positions_angstrom": [[4.727, 5.895, 13.973], [4.009, 0.845, 5.712], [6.102, 4.15, 11.904], [4.506, 9.771, 5.827], [3.148, 3.468, 6.179], [2.521, 4.906, 6.776], [3.729, 4.676, 9.58], [9.057, 2.984, 9.219], [4.08, 8.499, 13.84], [1.508, 7.735, 9.685], [6.225, 4.156, 18.825], [0.789, 0.175, 11.249], [2.378, 4.026, 10.2], [2.76, 6.68, 12.344], [4.376, 10.054, 13.488], [4.399, 2.02, 8.072], [7.486, 9.611, 6.018], [4.625, 1.049, 9.452], [0.51, 2.763, 16.479], [3.106, 0.75, 9.981], [1.186, 8.439, 12.125], [7.993, 0.663, 5.877], [10.472, 0.589, 6.262], [8.596, 8.468, 5.604], [6.162, 3.305, 10.556], [6.094, 7.156, 11.417], [9.773, 7.464, 6.16], [3.448, 8.718, 5.116], [9.188, 4.302, 8.289], [2.289, 0.783, 11.385], [3.411, 1.947, 6.774], [0.93, 6.656, 15.198], [0.634, 7.739, 5.27], [1.152, 3.428, 11.084], [2.069, 1.305, 7.433], [10.277, 4.443, 18.439], [3.787, 8.406, 10.714], [10.421, 9.361, 11.657], [2.318, 7.761, 11.148], [7.705, 3.087, 10.088], [2.666, 6.396, 6.068], [0.243, 10.16, 8.657], [9.712, 8.651, 10.36], [5.218, 4.067, 9.472], [0.57, 4.431, 12.222], [9.349, 5.873, 6.087], [5.586, 10.192, 9.465], [3.522, 6.991, 13.722], [2.503, 6.819, 14.973], [8.902, 1.745, 8.155], [5.4, 1.875, 10.619], [9.834, 4.478, 6.801], [3.972, 6.029, 10.374], [9.945, 5.07, 13.188], [10.403, 2.919, 10.156], [1.863, 9.152, 6.956], [10.144, 7.732, 7.737], [6.03, 9.548, 5.245], [9.42, 3.087, 5.996], [0.948, 4.583, 6.95], [9.185, 1.55, 6.555], [3.348, 5.159, 8.133], [4.951, 7.289, 10.304], [7.209, 9.273, 7.581], [2.166, 7.961, 5.842], [4.016, 0.546, 14.792], [0.176, 8.538, 9.053], [8.641, 5.449, 12.372], [1.078, 0.036, 7.317], [4.611, 9.432, 7.425], [5.838, 8.989, 8.379], [5.655, 7.423, 8.768], [3.556, 9.568, 20.057], [6.542, 6.265, 20.222], [2.011, 4.123, 25.92], [3.333, 3.751, 15.23], [8.183, 0.275, 18.505], [4.45, 0.614, 25.969], [9.77, 0.623, 19.847], [8.697, 4.043, 21.968], [2.046, 2.377, 23.963], [3.972, 5.809, 20.38], [2.01, 0.623, 25.916], [7.263, 7.618, 25.92], [8.711, 0.665, 21.703], [5.888, 4.118, 24.446], [0.64, 4.12, 24.444], [8.556, 5.866, 25.544], [0.898, 4.084, 22.2], [7.618, 2.35, 21.861], [2.485, 7.573, 18.388], [2.424, 5.816, 21.836], [6.195, 9.458, 20.347], [4.453, 4.116, 25.97], [5.887, 0.616, 24.447], [9.701, 0.619, 25.972], [3.477, 0.618, 22.112], [2.048, 9.368, 23.962], [5.406, 7.778, 18.518], [9.704, 4.118, 25.97], [0.408, 10.253, 18.144], [1.003, 9.367, 20.372], [10.019, 2.371, 24.154], [5.407, 5.622, 16.733], [8.692, 7.639, 22.2], [8.554, 9.366, 25.545], [10.024, 9.371, 24.156], [4.771, 2.366, 24.156], [7.57, 9.387, 21.878], [3.679, 2.36, 20.295], [7.298, 5.869, 23.961], [10.022, 5.869, 24.151], [0.854, 7.589, 22.26], [4.875, 4.005, 20.581], [6.132, 7.66, 22.286], [10.155, 4.023, 20.434], [8.553, 2.368, 25.547], [4.773, 9.365, 24.154], [7.299, 9.363, 23.963], [7.262, 4.12, 25.917], [2.012, 7.617, 25.914], [4.876, 0.686, 20.652], [2.049, 5.865, 23.958], [6.512, 9.449, 18.186], [8.997, 9.164, 20.347], [4.773, 5.866, 24.154], [0.637, 0.622, 24.446], [6.191, 0.585, 22.33], [0.978, 0.608, 22.386], [6.148, 4.204, 22.196], [2.27, 9.481, 21.917], [2.156, 2.308, 21.808], [9.704, 7.616, 25.966], [6.217, 2.256, 20.441], [0.64, 7.617, 24.442], [5.891, 7.616, 24.447], [3.304, 5.865, 25.542], [3.303, 2.368, 25.545], [4.453, 7.615, 25.97], [7.618, 5.874, 21.876], [3.304, 9.365, 25.544], [7.296, 2.367, 23.964], [7.26, 0.617, 25.917], [4.942, 7.608, 20.541], [3.41, 4.055, 22.086], [0.809, 5.327, 16.192], [2.175, 9.333, 18.588], [6.751, 5.845, 12.804], [3.3, 9.984, 17.338], [3.379, 7.702, 21.917], [8.342, 5.43, 16.992], [8.702, 2.51, 19.853], [6.744, 4.36, 14.506], [5.96, 10.203, 13.27], [1.118, 5.828, 20.288], [7.307, 7.452, 14.024], [9.464, 4.008, 16.394], [10.105, 7.616, 20.728], [5.46, 0.82, 18.534], [3.104, 1.94, 17.372], [7.856, 8.012, 17.758], [6.783, 6.143, 18.091], [10.564, 6.419, 13.888], [5.195, 4.457, 15.35], [8.649, 9.734, 15.623], [1.924, 2.266, 11.904], [0.412, 7.81, 16.22], [2.238, 3.407, 16.719], [10.322, 7.583, 18.792], [7.674, 9.3, 13.896], [4.571, 0.896, 16.507], [9.543, 8.999, 17.13], [0.714, 2.188, 20.304], [2.581, 4.634, 18.072], [9.268, 9.588, 12.742], [9.561, 4.13, 14.505], [5.582, 2.576, 16.487], [9.132, 5.945, 20.476], [1.074, 6.048, 18.173], [6.967, 2.335, 18.325], [3.272, 0.067, 12.447], [5.916, 10.043, 16.39], [8.308, 2.665, 16.889]]}, "run_times": ["melt and quench of 2 cells with the learned potential PET-MAD, 64 runs (183 atoms): 2,606 to 5,944 s each on 4 vCPUs (AMD EPYC, Intel Xeon).", "r²SCAN relaxation, 127 runs (183 atoms): 111 to 763 s each on 16 vCPUs (AMD EPYC, Intel Xeon).", "HSE06 single point, 4 runs (183 atoms): 611 to 882 s each on 16 vCPUs (AMD EPYC, Intel Xeon)."]}